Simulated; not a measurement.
{"material": "amorphous Si₈₀Ge₁₂P₈ oxide", "nominal_atomic_percent": {"Ge": 3.95, "O": 67.11, "P": 2.63, "Si": 26.32}, "how_its_cells_were_made": "The learned potential PET-MAD-S 1.6 cooled 6 melts of about 99 atoms (starting temperature 4400 to 4500 K) at 97 to 99 K/ps, with its pressure corrected to DFT's, to 45% of their starting temperature, and then to 300 K in a few ps. VASP, in r²SCAN+rVV10 without spin, then relaxed each glass's atoms and volume at 0 K. Springs kept the hot anions from pairing. So fast a quench leaves more disorder than a real glass has, and the composition may really crystallise or unmix.", "cells": 6, "density": {"method": "The volume that VASP's r²SCAN+rVV10 gave after the learned potential's quench.", "known_error": "It was 4% from the measured density (root mean square) in 45 oxide glasses and dense films.", "caution": "Some of these results are doubtful; see the notes after them.", "g_per_cm3": 2.39, "notes_on_the_results": {"caution": ["In cell 2, 11% of the volume lies over 2.2 Å from any atom, where another cell of this glass has 5%. Such holes can put the density, the conductivity and the dielectric constants far under a dense film's."]}}, "thermal_conductivity": {"method": "Calculated by the harmonic theory of Allen and Feldman, in r²SCAN+rVV10 without spin, by our plane-wave PAW DFT code. That relaxed each cell's atoms again at its volume, to 0.003 eV/Å, and found its force constants by perturbation theory, at 500 eV and Γ. They were interpolated to 4×4×4 wavevectors, with the long-ranged forces of the Born charges. A mode's diffusivity sums its couplings to the others by the heat flux, and we gave that sum's delta function a Gaussian's standard deviation of 1.5 to 1.6 meV, which is four spacings of the lower half of the modes. The modes have Bose–Einstein statistics, and the structure is frozen at every temperature. Anharmonicity, the long free paths of sound waves, any electrons' heat and a film's interfaces are left out.", "known_error": "It usually reads low, and it failed its check on films. For about 55 bulk oxide glasses at room temperature, it gave a median 0.8 of the measured value, and 0.65 to 1.1 for eight in ten. About a quarter of those were measured as diffusivities, which we multiplied by our own heat capacities. For 19 oxide and nitride films the median was 0.8 too, but that range was 0.5 to 1.6, and it predicted the changes between one laboratory's films no better than assuming none. In–Zn and In–Ga–Zn oxides read 0.45 to 0.75, and no oxide of Hf or Zr could be checked. Other temperatures are nearly unchecked, and the cold values can be much lower still, as Si₃N₄'s was at 100 K.", "numerical_tests": "In tests on three to fourteen oxide cells each, other k-points, a higher cutoff or HSE06 moved the value at 300 K by under 2%. Twice the atoms moved Al₂O₃'s by 2%, and SiO₂'s by −1 ± 8%. VASP's force constants, with our own sum, agreed within 3% in two cells.", "at_300_k_w_per_m_k": 0.795, "its_standard_error_over_the_cells": 0.01, "by_cell_at_300_k_w_per_m_k": {"1": 0.774, "2": 0.793, "3": 0.812, "4": 0.75, "5": 0.801, "6": 0.843}, "thermal_diffusivity_at_300_k_mm2_per_s": 0.484, "by_temperature_w_per_m_k": {"100 K": 0.419, "150 K": 0.568, "200 K": 0.669, "250 K": 0.741, "300 K": 0.795, "400 K": 0.871, "500 K": 0.919, "600 K": 0.95}}, "minimum_thermal_conductivity": {"method": "Cahill and Pohl's formula, for comparison, with the speeds of sound from Voigt's averages of VASP's r²SCAN+rVV10 elastic constants. For those a learned potential proposed how the ions follow a strain.", "known_error": "For about 75 oxides and nitrides, the value at 300 K was a median 1.0 times the measured one, and 0.7 to 1.6 for eight in ten. Such cells' Young's moduli average about a fifth under the measured ones, so the speeds are probably a tenth low.", "longitudinal_and_transverse_speeds_km_per_s": [5.38, 3.28], "at_300_k_w_per_m_k": 0.96, "at_high_temperature_w_per_m_k": 1.1}, "thermodynamics": {"method": "Our harmonic sums over the same r²SCAN+rVV10 modes of our DFT code, at constant volume.", "known_error": "They weren't checked against measurements. They leave out anharmonicity, expansion, the glass transition and the configurational entropy.", "heat_capacity_j_per_g_k": {"100 K": 0.254, "150 K": 0.393, "200 K": 0.509, "250 K": 0.606, "300 K": 0.688, "400 K": 0.814, "500 K": 0.901, "600 K": 0.96}, "vibrational_entropy_at_300_k_j_per_k_and_mole_of_atoms": 14.7, "zero_point_energy_mev_per_atom": 102.0}, "vibrations": {"method": "Our sums over the same harmonic r²SCAN+rVV10 modes and Allen–Feldman diffusivities of our DFT code, with the cells pooled. A participation ratio is 1 where all atoms share a mode's energy equally.", "known_error": "They weren't checked against measurements. In four cells of various glasses, VASP's wavenumbers agreed within about 5 cm⁻¹ (root mean square). So small a cell describes the lowest band poorly, and overstates a localised mode's participation ratio.", "columns": ["per cent of the modes", "their mean diffusivity in mm²/s", "per cent of the conductivity at 300 K", "their mean participation ratio at Γ", "per cent of the infrared intensity at Γ, by the Born charges of every cell"], "by_wavenumber_per_cm": {"0 to 100": [6.8, 0.881, 20.3, 0.47, 0.1], "100 to 200": [12.0, 0.732, 28.9, 0.48, 0.4], "200 to 300": [11.9, 0.563, 20.5, 0.46, 1.3], "300 to 400": [13.1, 0.384, 13.7, 0.46, 4.4], "400 to 500": [11.1, 0.276, 7.3, 0.43, 9.3], "500 to 600": [5.5, 0.222, 2.5, 0.36, 2.6], "600 to 700": [5.5, 0.243, 2.2, 0.32, 2.8], "700 to 800": [6.4, 0.224, 1.8, 0.27, 3.9], "800 to 900": [5.8, 0.144, 0.9, 0.2, 5.5], "900 to 1000": [4.2, 0.079, 0.3, 0.1, 18.1], "1000 to 1100": [8.0, 0.167, 0.8, 0.2, 35.3], "1100 to 1200": [7.0, 0.26, 0.8, 0.22, 13.2], "1200 to 1300": [2.2, 0.196, 0.1, 0.11, 2.1], "1300 to 1400": [0.7, 0.02, 0.0, 0.03, 1.0]}}, "dielectric_response": {"method": "Perturbation theory in r²SCAN+rVV10 by our DFT code, on a shifted 2×2×2 mesh, with the ions' part from the harmonic modes at Γ. One soft mode can dominate that part in a cell, so these are medians over every cell.", "known_error": "These weren't themselves checked against measurements. In 356 oxide cells both constants were a median 2% above those of a method in VASP, whose static constant erred by about 25% against measured oxides. That one was 1.6 to 1.8 times too high for five of nine films with much La or Zr, and only 0.4 to 0.6 of the four highest measured constants, those of Nb₂O₅, SrTa₂O₆, LaLuO₃ and a bismuth borate.", "electronic_dielectric_constant": 2.19, "static_dielectric_constant": 3.97, "mean_born_charges_e": {"Ge": 3.22, "O": -1.58, "P": 3.39, "Si": 3.21}}, "run_times": ["r²SCAN+rVV10 relaxation, perturbation theory with a field and Allen–Feldman sums in our DFT code, 6 runs (97 to 101 atoms): 411 to 908 s each on 16 vCPUs (AMD EPYC, Intel Xeon)."]}